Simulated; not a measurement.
{"formula": "K2AgFeCl6", "space_group": "P2_1/c", "property": "band gap", "method": {"name": "HSE06, without phonons or spin–orbit coupling", "program": "dft", "known_error": "In our tests on 44 magnetic insulators of 3d metals, HSE06 missed the measured gap, mostly an edge of absorption, by 0.7 eV on average, and was usually too wide."}, "notes": ["Coordinates of k are in the reciprocal axes of the conventional cell.", "The remaining notes are on the crystal's structure and ground state.", "r²SCAN+U+rVV10 can choose the wrong magnetic order, or give one to a crystal that really has none."], "values": {"band_gap_eV": 2.16, "gap_type": "indirect", "valence_top_at": "Γ", "conduction_bottom_at": "zone-boundary point k = (0.5, 0.5, 0)", "least_direct_gap_eV": 2.23, "least_direct_gap_at": "zone-boundary point k = (0, 0, 0.5)", "sizes_of_the_largest_moments_within_atomic_spheres_μB": {"Fe": 4.1}}, "structure": {"cell": {"a": 6.904, "b": 7.127, "c": 12.073, "beta": 124.57}, "sites": [["K", "4e", 0.2312, 0.0635, 0.7506], ["Ag", "2a", 0, 0, 0], ["Fe", "2d", 0.5, 0, 0.5], ["Cl", "4e", 0.1786, 0.188, 0.4629], ["Cl", "4e", 0.28, 0.7179, 0.466], ["Cl", "4e", 0.3364, 0.0058, 0.2639]], "relaxed_in": "r²SCAN+U+rVV10 (U = 2.5 eV on Fe)", "starting_structure": "a calculated one from the Alexandria database"}, "ground_state": {"method": "r²SCAN+U+rVV10", "program": "dft", "energy_above_hull_meV_per_atom": 0, "band_gap_eV": 1.25, "magnetic_order": "antiferromagnetic"}, "run_times": {"this_property": ["HSE06 single point with band energies (20 atoms, 18 k-points, bands at 8 k-points, spin-polarised): 49 s on 16 vCPUs (AMD EPYC)."]}}